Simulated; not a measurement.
{"formula": "Ag5Sc2F12", "space_group": "C2/m", "property": "Bader charges", "method": {"name": "r²SCAN, with Bader's analysis of the density", "program": "our DFT code", "known_error": "In our tests on over 100 crystals, our DFT code's and VASP's mean charges of an element differed by 0.01 e in the median, and by about 0.3 e at most, in perchlorates, where our DFT code's match a calculation with all the electrons."}, "notes": ["Sites are numbered by element in the order of the structure's list, and are given only where an element's atoms differ by 0.05 e or more.", "A Bader charge is not an oxidation state: in a salt it's usually smaller, and in an alloy it also counts how the atoms share the space.", "Our own script averages the atoms' charges, and gives any maximum of the density on a bond between two like atoms of a non-metal or metalloid to those atoms.", "The remaining notes are on the crystal's structure and ground state.", "r²SCAN can choose the wrong magnetic order, or give one to a crystal that really has none."], "caution": "The crystal's structure or ground state is in some doubt; see the notes after the results.", "values": {"mean_charges_e": {"Ag": 0.88, "Sc": 2.26, "F": -0.74}, "charges_of_unlike_sites_e": {"Ag1": 1.22, "Ag2": 0.8, "Ag3": 0.78, "F1": -0.76, "F2": -0.76, "F3": -0.7, "F4": -0.76}, "mean_basin_volumes_Å3": {"Ag": 18.8, "Sc": 8.0, "F": 12.4}}, "structure": {"cell": {"a": 12.115, "b": 7.464, "c": 6.609, "beta": 119.98}, "sites": [["Ag", "2a", 0, 0, 0], ["Ag", "4i", 0.2674, 0, 0.5384], ["Ag", "4i", 0.3006, 0, 0.983], ["Sc", "4h", 0, 0.2507, 0.5], ["F", "4i", 0.1001, 0, 0.6685], ["F", "4i", 0.4933, 0, 0.6769], ["F", "8j", 0.0664, 0.188, 0.2689], ["F", "8j", 0.1881, 0.3076, 0.716]], "relaxed_in": "r²SCAN", "starting_structure": "a calculated one from the Alexandria database"}, "ground_state": {"method": "r²SCAN", "program": "our DFT code", "energy_above_hull_meV_per_atom": 58, "magnetic_order": "antiferromagnetic"}, "notes_on_the_results": {"notes": ["The remaining notes are on the crystal's structure and ground state.", "Without a U, the gap in r²SCAN of a compound with moments on an open d shell can be several times too narrow."]}, "run_times": {"this_property": ["Our DFT code, r²SCAN single point with Bader charges (38 atoms, 81 k-points, spin-polarised): 46 s on 16 vCPUs (AMD EPYC)."]}}